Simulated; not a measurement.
{"formula": "C11H21O2P", "space_group": "P-1", "property": "refractive index and optical absorption", "method": {"name": "r²SCAN+rVV10 by independent particles, moved to HSE06's gap, without excitons, local fields, phonons or spin–orbit coupling", "program": "dft", "known_error": "In our tests on three crystals of molecules or rare-gas atoms the refractive index was 6 to 9% too high, partly because their relaxed cells are denser than the measured ones."}, "notes": ["Local fields, which are strong in a molecule or a molecular ion, would lower the index most along its bonds, and can halve the birefringence, though they hardly changed a carbonate's.", "The onsets rest on HSE06's gap, which is too narrow in such crystals, and leave out excitons, which lower a real edge and so take back much of that error, or reverse it. In our two tests, that gap lay 0.3 and 0.4 eV above the measured edge of absorption.", "Coordinates of k are in the reciprocal axes of the conventional cell.", "The remaining notes are on the crystal's structure and ground state.", "In a crystal of molecules, the gap in r²SCAN+rVV10 was typically 35 to 45% narrower than by G₀W₀ in our tests."], "caution": "Some of these results are doubtful; see the notes after them.", "values": {"refractive_index_at_long_wavelengths": 1.63, "electronic_permittivity": 2.67, "refractive_index_at_589_nm": 1.65, "refractive_index_at_589_nm_by_polarisation": {"at 34° from c": 1.59, "at 45° from a": 1.65, "at 51° from b": 1.72}, "birefringence_at_long_wavelengths": 0.119, "birefringence_at_589_nm": 0.133, "abbe_number": 46, "onset_of_direct_absorption_at_1_per_μm_eV": 5.34, "onset_above_band_gap_eV": 0.02, "onset_of_direct_absorption_at_10_per_μm_eV": 5.35, "direct_absorption_at_589_nm_per_μm": 0, "efficiency_of_an_ideal_solar_cell_0.5_μm_thick_by_direct_absorption_percent": 0.0}, "structure": {"cell": {"a": 6.077, "b": 8.42, "c": 11.71, "alpha": 78.86, "beta": 86.05, "gamma": 80.18}, "sites": [["C", "2i", 0.0103, 0.0931, 0.1339], ["C", "2i", -0.0005, 0.7758, 0.3724], ["C", "2i", 0.0463, 0.8626, 0.6618], ["C", "2i", 0.1105, 0.0467, 0.255], ["C", "2i", 0.1387, 0.8632, 0.299], ["C", "2i", 0.2146, 0.6074, 0.135], ["C", "2i", 0.3382, 0.1035, 0.2503], ["C", "2i", 0.3511, 0.7376, 0.2906], ["C", "2i", 0.4036, 0.4904, 0.7838], ["C", "2i", 0.4157, 0.659, 0.1809], ["C", "2i", 0.4824, 0.2212, 0.915], ["H", "2i", 0.0132, 0.1022, 0.4267], ["H", "2i", 0.0089, 0.7739, 0.8948], ["H", "2i", 0.0482, 0.7309, 0.6889], ["H", "2i", 0.1155, 0.0362, 0.0689], ["H", "2i", 0.0849, 0.7129, 0.1087], ["H", "2i", 0.1548, 0.9429, 0.8634], ["H", "2i", 0.1409, 0.5188, 0.2007], ["H", "2i", 0.2164, 0.888, 0.661], ["H", "2i", 0.2335, 0.2756, 0.5206], ["H", "2i", 0.2661, 0.5503, 0.059], ["H", "2i", 0.2615, 0.4541, 0.7485], ["H", "2i", 0.3052, 0.6385, 0.5152], ["H", "2i", 0.3173, 0.2363, 0.2217], ["H", "2i", 0.3415, 0.546, 0.8593], ["H", "2i", 0.3374, 0.183, 0.8839], ["H", "2i", 0.4096, 0.0741, 0.3364], ["H", "2i", 0.3981, 0.8884, 0.0539], ["H", "2i", 0.4573, 0.0465, 0.1902], ["H", "2i", 0.4259, 0.2802, 0.9896], ["H", "2i", 0.4674, 0.5841, 0.7183], ["H", "2i", 0.4998, 0.7776, 0.316], ["P", "2i", 0.2201, 0.6099, 0.4128], ["O", "2i", 0.2077, 0.1841, 0.5865], ["O", "2i", 0.2117, 0.4308, 0.4206]], "relaxed_in": "r²SCAN+rVV10", "starting_structure": "a measured one from the Crystallography Open Database"}, "ground_state": {"method": "r²SCAN+rVV10", "program": "dft", "energy_above_hull_meV_per_atom": 126, "magnetic_order": "none"}, "notes_on_the_results": {"notes": ["Every transition is moved up by 0.96 eV, which makes the least direct gap 5.34 eV, as in HSE06. The band gap in HSE06 is 5.32 eV, and without phonons nothing is absorbed between the two.", "The transition across r²SCAN+rVV10's least direct gap, at a point near k = (0.01, −0.16, 0.15), is allowed: its Kane energy 2|p|²/m is 1.11 eV, as a mean over polarisations.", "Some polarisation reaches 1 per μm at 5.34 eV, but from 5.93 to 6.26 eV none does, and only at 6.61 eV do they all. The first polarisation lies at 51° from b and the last at 40° from c, 83° apart. In between, the strongest absorption falls back to 0.00 per μm, at 6.03 eV.", "Up to 12 eV, the mean ε₂, smoothed by 0.1 eV, has peaks of 1.8 at 5.7 eV and 0.51 at 6.7 eV.", "A weaker band lies below the main absorption, and the onset at 1 per μm may be either's.", "The remaining notes are on the crystal's structure and ground state.", "Its volume ends 6% smaller than in the measured structure from which it began. The calculation leaves out thermal and zero-point expansion."]}, "run_times": {"this_property": ["HSE06 single point with band energies (70 atoms, 12 k-points, bands at 9 k-points): 41 s on 16 vCPUs (Intel Xeon).", "r²SCAN+rVV10 single point with independent-particle optics (70 atoms, 36 k-points, 18-point k-mesh for the optics, 234 bands, k·p interpolation between the k-points): 44 s on 16 vCPUs (Intel Xeon).", "r²SCAN+rVV10 single point with independent-particle optics (70 atoms, 36 k-points, 1 k-point for the optics, 100 empty bands): 55 s on 16 vCPUs (Intel Xeon).", "Together these used 37 vCPU-minutes."]}}